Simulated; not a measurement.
{"formula": "NbFe3B2", "space_group": "Cmmm", "property": "magnetic ground state among collinear orders", "method": {"name": "r²SCAN", "program": "dft", "known_error": "On metals of V to Ni other than oxides and halides in our tests, it told rightly whether a magnet has a net moment or is an antiferromagnet in 82 of 96, made strong magnets' net moments 14% too large on average, and gave moments to 13 of 22 that have no magnetic order. Its competing phases and elements may have used any of our builds. Put on one zero, their energies agreed within 0.13 meV per atom in nine of ten, but about one magnetic run in fifty ended in another state."}, "notes": ["The moments are spins alone, and a site's is that within a sphere whose radius is about 0.4 of its atom's shortest bond.", "A label such as Fe2 counts that element's sites, in the structure's order.", "Moments that are too large can reverse the polarisation's sign, as they do in iron.", "r²SCAN puts the magnetic metals Cr, Fe and Co too low in energy beside many of their compounds, so one that has been made can seem unstable, most of all where that element is among its competing phases.", "In our tests r²SCAN made most magnetic metals' net moments too large, a few by over half. A weak moment can be several times too large, and even a large one may not be real."], "caution": "Some of these results are doubtful; see the notes after them.", "structure": {"cell": {"a": 4.717, "b": 8.854, "c": 2.936}, "sites": [["Nb", "2a", 0, 0, 0], ["Fe", "2c", 0.5, 0, 0.5], ["Fe", "4f", 0.25, 0.25, 0.5], ["B", "4i", 0, 0.3448, 0]], "relaxed_in": "r²SCAN", "starting_structure": "a calculated one from the Alexandria database"}, "values": {"magnetic_order": "ferrimagnetic", "kind_of_order_is_decided_in_this_method": true, "net_moment_μB_per_formula_unit": 2.1, "magnetisation_T": 0.4, "site_moments_μB": {"Nb": -0.21, "Fe2": 1.74, "Fe1": -1.05, "B": -0.04}, "spin_polarisation_at_fermi_level_percent": -33, "list_of_orders": [{"order": "parallel spins", "energy_meV_per_magnetic_atom": 0}, {"order": "spins opposed in none of the Fe–Fe pairs at 2.42 Å, half at 2.99 Å and none at 4.18 Å", "energy_meV_per_magnetic_atom": 14.6}, {"order": "parallel spins on Fe with the smaller Fe opposed (0.4 to 1.6 μB on Fe)", "energy_meV_per_magnetic_atom": 19.5}, {"order": "spins opposed in none of the Fe–Fe pairs at 2.42 Å, all at 2.99 Å and none at 4.18 Å (1.9 μB on Fe)", "energy_meV_per_magnetic_atom": 21}]}, "ground_state": {"method": "r²SCAN", "program": "dft", "energy_above_hull_meV_per_atom": 242}, "notes_on_the_results": {"notes": ["By their coarse meshes of k-points, the list's energies can be several meV off.", "The polarisation is averaged over about 0.1 eV, and is negative since it favours the minority spin.", "The crystal's relaxation began in space group P6/mmm with 6 atoms in the primitive cell, and didn't keep that symmetry.", "Spins are parallel out to 2.36 Å, and opposed in all of the Fe1–Fe2 pairs at 2.51 Å and in none of the Fe1–Fe1 pairs at 2.94 Å.", "This is the lowest state found from 15 collinear starts. The list's distances and energies, per Fe, are from rougher runs with fewer k-points, on the structure relaxed from parallel spins. The order that ends lowest has 2/3 at 2.42 Å, none at 2.99 Å and 2/3 at 4.18 Å opposed. With the two compared states relaxed and with the full k-points, this state lies 13.8 meV per Fe below parallel spins. The list leaves out further states, from +33 up.", "This order ends lower than in the list, after a relaxation that strains the crystal by up to 5.6% and shifts atoms by up to 0.10 Å."]}}